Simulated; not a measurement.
{"formula": "La6Si2Te3S", "space_group": "C2/m", "property": "plasma frequency and Fermi velocity", "method": {"name": "r²SCAN+rVV10", "program": "The DFT code and BoltzTraP2 26.3.1", "known_error": "In our tests on 28 metals, its plasma frequencies missed the measured ones by 13% in the median and were mostly too high, most of all in the magnets Fe and FeSn, at 1.7 and 2.6 times the measured."}, "notes": ["BoltzTraP2 interpolated the bands from 1171 irreducible k-points. The sums over the Fermi surface are at 300 K, without spin–orbit coupling. The plasma frequency is Drude's, unscreened. All electrons are taken to have one mean free path λ, which isn't calculated. Correlations that make electrons heavier are left out."], "values": {"plasma_frequency_eV": 3.06, "rms_fermi_velocity_1e5_m_per_s": 5.37, "resistivity_times_mean_free_path_1e-16_ohm_m2": 29.4, "lowest_plasma_frequency_eV": 2.6, "highest_plasma_frequency_eV": 3.33, "resistivity_times_mean_free_path_along_best_axis_1e-16_ohm_m2": 25.0, "resistivity_times_mean_free_path_along_worst_axis_1e-16_ohm_m2": 38.0}, "structure": {"cell": {"a": 19.575, "b": 4.419, "c": 8.999, "beta": 105.12}, "sites": [["La", "4i", 0.1613, 0, 0.599], ["La", "4i", 0.1725, 0, 0.0683], ["La", "4i", 0.4927, 0, 0.2643], ["Si", "4i", 0.3357, 0, 0.1713], ["Te", "2a", 0, 0, 0], ["Te", "4i", 0.3343, 0, 0.6662], ["S", "2c", 0, 0, 0.5]], "relaxed_in": "r²SCAN+rVV10", "starting_structure": "a calculated one from the Alexandria database"}, "ground_state": {"method": "r²SCAN+rVV10", "program": "dft", "energy_above_hull_meV_per_atom": 19, "magnetic_order": "none"}, "notes_on_the_results": {"notes": ["The plasma frequency is 3.33 eV along b, 3.19 at 17° from [101] and 2.60 at 25° from [10−1], with a root mean square of 3.06. On their own k-mesh, these sums have 0.39 states per eV and atom at the Fermi level.", "The resistivity times λ is 25.0 × 10⁻¹⁶ Ω m² along b, 27.8 at 18° from [101] and 38.0 at 24° from [10−1], with a harmonic mean of 29.4."]}, "run_times": {"this_property": ["r²SCAN+rVV10 single point with band energies, 7 runs (12 atoms, 135 k-points): from 17 s (bands at 69 k-points) to 73 s (bands at 1,171 k-points) on 16 vCPUs (AMD EPYC), summing to 4.0 min.", "BoltzTraP2, band interpolation and Boltzmann transport, 4 runs (12 atoms, 4 bands): from 2 s (69 irreducible k-points) to 6 s (1,171 irreducible k-points) on 4 vCPUs (Intel Xeon), summing to 13 s.", "Together these used 64 vCPU-minutes."]}}